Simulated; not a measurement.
{"formula": "La2Co3Si5", "space_group": "Ibam", "property": "magnetic ground state among collinear orders", "method": {"name": "r²SCAN", "program": "dft", "known_error": "On metals of V to Ni other than oxides and halides in our tests, it told rightly whether a magnet has a net moment or is an antiferromagnet in 82 of 96, made strong magnets' net moments 14% too large on average, and gave moments to 13 of 22 that have no magnetic order. Its competing phases and elements may have used any of our builds. Put on one zero, their energies agreed within 0.13 meV per atom in nine of ten, but about one magnetic run in fifty ended in another state."}, "notes": ["The moments are spins alone, and a site's is that within a sphere whose radius is about 0.4 of its atom's shortest bond.", "A label such as Co1 counts that element's sites, in the structure's order.", "r²SCAN puts the magnetic metals Cr, Fe and Co too low in energy beside many of their compounds, so one that has been made can seem unstable, most of all where that element is among its competing phases.", "Plain r²SCAN's moments in the antiferromagnetic metals that we tested were about right where the measured ones are large, but 1 to 2 μB too high where those are about 2 μB or less. Plain r²SCAN also gives moments, small or large, to many metals that have no magnetic order."], "caution": "Some of these results are doubtful; see the notes after them.", "structure": {"cell": {"a": 9.73, "b": 11.525, "c": 5.755}, "sites": [["La", "8j", 0.241, 0.3702, 0], ["Co", "4a", 0, 0, 0.25], ["Co", "8j", 0.114, 0.6337, 0], ["Si", "4b", 0.5, 0, 0.25], ["Si", "8g", 0, 0.2429, 0.25], ["Si", "8j", 0.1428, 0.1068, 0]], "relaxed_in": "r²SCAN", "starting_structure": "a calculated one from the Open Quantum Materials Database"}, "values": {"magnetic_order": "antiferromagnetic", "kind_of_order_is_decided_in_this_method": false, "net_moment_μB_per_formula_unit": 0.0, "site_moments_μB": {"Co1": [0.95, -0.95], "Co2": [0.2, -0.2, 0.08, -0.08]}, "list_of_orders": [{"order": "the ground state's order (spins opposed in none of the Co1–Co1 pairs at 2.87 Å and half at 7.55 Å)", "energy_meV_per_magnetic_atom": -4.1}, {"order": "parallel spins", "energy_meV_per_magnetic_atom": 0}, {"order": "spins opposed in none of the Co1–Co1 pairs at 2.87 Å and all at 7.55 Å", "energy_meV_per_magnetic_atom": 11.0}, {"order": "spins opposed in half of the Co1–Co1 pairs at 2.87 Å and none at 7.55 Å", "energy_meV_per_magnetic_atom": 27}, {"order": "spins opposed in all of the Co1–Co1 pairs at 2.87 Å and none at 7.55 Å", "energy_meV_per_magnetic_atom": 42}]}, "ground_state": {"method": "r²SCAN", "program": "dft", "energy_above_hull_meV_per_atom": 40}, "notes_on_the_results": {"notes": ["By their coarse meshes of k-points, the list's energies can be several meV off.", "The crystal's relaxation began in space group C2/c with 20 atoms in the primitive cell, and ended within 0.03 Å of the higher symmetry of space group Ibam.", "The magnetic order is undecided, since the lowest states are too close to rank with confidence. One of them has a net moment of 0.8 μB per formula unit, and the values are for another. Spins are parallel out to 5.76 Å, and opposed in half of the Co1–Co1 pairs at 7.54 Å and in half at 8.07 Å. That leaves out the Co atoms with smaller moments. The spins form alternating (110) layers, 7.4 Å apart.", "This is the lowest state found from nine collinear starts. The list's distances and energies, per magnetic atom, are from rougher runs with fewer k-points, on the structure relaxed from parallel spins. With the two compared states relaxed and with the full k-points, this state lies 1.4 meV per magnetic atom below parallel spins. The list leaves out further states, from +28 up. The atoms that count as magnetic here are 1/3 of the Co."]}}